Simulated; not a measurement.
{"formula": "ScNi2Ga", "space_group": "Fm-3m", "property": "phonon-limited electrical resistivity", "method": {"name": "Harmonic phonons and their coupling to the electrons by linear response in r²SCAN, without spin–orbit coupling, and then the Boltzmann equation, whose result our own script scales to the converged plasma energy", "program": "dft", "known_error": "In our tests it gave 0.35 to 1.6 times the measured resistivities of 37 compounds, and typically 0.85 times."}, "notes": ["The mesh of phonons stands for a supercell 13 Å wide. The electrons' smearing of 0.4 eV, with which the phonons were calculated, can hide a weak charge-density wave. For the sums over the Fermi surface, the phonons and their coupling were interpolated onto a much denser mesh.", "The wire is a square one along an edge of the cubic cell, whose walls scatter every electron diffusely. Wires in other directions may differ: in our two tests on cubic metals, they gave up to 7% more in NiAl, and about twice as much in ReO₃.", "In our tests on 20 superconductors, λ in r²SCAN was typically 1.5 times the value inferred from experiment.", "The remaining notes are on the crystal's structure and ground state.", "A real form can lie above another if it is made at high pressure or temperature. DFT can also misrank two forms, as r²SCAN puts rutile above anatase, and hcp Co above bcc."], "caution": "Some of these results are doubtful; see the notes after them.", "structure": {"cell": {"a": 5.987}, "sites": [["Sc", "4a", 0, 0, 0], ["Ni", "8c", 0.25, 0.25, 0.25], ["Ga", "4b", 0.5, 0.5, 0.5]], "relaxed_in": "r²SCAN", "starting_structure": "a measured one from the Crystallography Open Database"}, "values": {"resistivity_300K_microohm_cm": 20, "resistivity_rise_300K_percent_per_K": 0.35, "resistivity_77K_microohm_cm": 3.8, "resistivity_of_8nm_wire_along_best_of_three_axes_300K_microohm_cm": 26, "current_weighted_mean_free_path_300K_nm": 4.9, "drude_lifetime_300K_fs": 8.5, "electronic_thermal_conductivity_by_wiedemann_franz_300K_W_per_m_K": 37, "plasma_energy_eV": 5.4, "root_mean_square_fermi_speed_1e6_m_per_s": 0.51, "states_of_both_spins_at_fermi_level_per_eV_per_atom": 0.58, "electron_phonon_coupling_lambda": 0.45, "transport_electron_phonon_coupling": 0.51, "phonon_energy_below_which_half_of_the_transport_coupling_lies_meV": 12, "phonon_energy_below_which_half_of_the_resistivity_at_77K_lies_meV": 9.9}, "ground_state": {"method": "r²SCAN", "program": "dft", "energy_above_hull_meV_per_atom": 26, "magnetic_order": "none"}, "notes_on_the_results": {"notes": ["In μΩ cm, the resistivity is 1207 times the transport coupling, λ_tr, over the square of the plasma energy in eV, times 0.97 for how fully 300 K excites the phonons, and times 0.96 for the rest: the current favours the states that scatter least, and the bands change within kT of the Fermi level. The rise with temperature and the value at 77 K are by Ziman's formula, which at 77 K lay 10 to 80% above the full Boltzmann equation in our tests.", "The mean free path isn't scaled to the converged plasma energy, and its convergence with the mesh for the Fermi surface wasn't checked. With an eighth of the points on the mesh for the Fermi surface, the resistivity comes out 2% lower, and the wire's differs by 1%. The full mesh's density of states is within 3% of the converged one. The phonons' own mesh wasn't refined. The phonons were calculated directly at none of the wavevectors that would double the primitive cell, so an instability there could be missed.", "The remaining notes are on the crystal's structure and ground state.", "Another structure of this formula, one from OQMD in space group P6_3/mmc, lies 7 meV per atom below the crystal."]}, "run_times": {"this_property": ["r²SCAN single point (4 atoms, 6×6×6 k-mesh): 4 s on 4 vCPUs (AMD EPYC).", "r²SCAN relaxation, 2 runs (4 atoms, 2 steps): 6 s (9×9×9 k-mesh) and 11 s (16×16×16 k-mesh) on 4 vCPUs (AMD EPYC).", "r²SCAN DFPT electron–phonon coupling with its ground state, Boltzmann resistivity and Eliashberg equations (4 atoms, 9×9×9 k-mesh, 3×3×3 q-mesh, 24×24×24 fine k- and q-mesh): 7.1 min on 16 vCPUs (AMD EPYC).", "Together these used 1.9 vCPU-hours."]}}